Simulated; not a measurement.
{"formula": "K2CdPb", "space_group": "Cmcm", "property": "spin–orbit splittings at the band edges", "method": {"name": "r²SCAN with spin–orbit coupling", "program": "our DFT code", "known_error": "In our tests on 11 semiconductors with no atom heavier than tellurium, r²SCAN's split-off energies were typically 5% under the measured ones (in Carrier and Wei, arXiv:cond-mat/0403409), while its gaps are usually too narrow, and its spin splittings have had only one test against measurement (Sakano et al., arXiv:1205.3005)."}, "notes": ["The bands, and so the gap, were made self-consistent with spin–orbit coupling, with no atom moved.", "The crystal has an inversion, which with time reversal keeps every level twofold, so no band's spins are split.", "Coordinates of k are in the reciprocal axes of the conventional cell.", "The remaining notes are on the crystal's structure and ground state.", "A measured crystal that otherwise matches it is reported with a distortion to a lower symmetry, which the calculated one lacks.", "The crystal's relaxation began in space group Ama2 with 8 atoms in the primitive cell, and ended within 0.03 Å of the higher symmetry of space group Cmcm.", "The ground state's two gaps alone don't show whether spin–orbit coupling has inverted the bands.", "Without spin–orbit coupling, the gap in r²SCAN of a compound of Pb, Bi or Po can be far wider than the real one, as it is in PbTe and Bi₂Te₃."], "caution": "Some of these results are doubtful; see the notes after them.", "structure": {"cell": {"a": 11.027, "b": 8.646, "c": 6.504}, "sites": [["K", "8g", 0.1736, 0.354, 0.25], ["Cd", "4a", 0, 0, 0], ["Pb", "4c", 0, 0.7285, 0.25]], "relaxed_in": "r²SCAN", "starting_structure": "a measured one from the Crystallography Open Database"}, "values": {"r²SCAN_gap_without_the_coupling_eV": 0.12, "r²SCAN_gap_with_the_coupling_eV": 0.24, "valence_top_at": "near k = (1, 0, 0.08)", "conduction_bottom_at": "near k = (0, 0.12, 0)", "valence_spin_splitting_meV": 0, "valence_spin_splitting_coefficient_α_eV_Å": 0, "conduction_spin_splitting_meV": 0, "conduction_spin_splitting_coefficient_α_eV_Å": 0}, "ground_state": {"method": "r²SCAN", "program": "our DFT code", "energy_above_hull_meV_per_atom": 0, "magnetic_order": "none"}, "repeats": [{"of": "a study of the band edges with spin–orbit coupling", "report": ["VASP calculated the crystal again in r²SCAN with spin–orbit coupling, self-consistently and with no atom moved. VASP's levels were taken at the k-points of our DFT code's edges. The bands without the coupling are our DFT code's.", "Band gap with the coupling: 0.23 eV, indirect, from a point near k = (1, 0, 0.08) to a point near k = (0, 0.12, 0). Here k is in the reciprocal axes of the conventional cell.", "Without the coupling, neither edge is a threefold level that lies clear of the other bands, so no split-off energy is given.", "The crystal has an inversion, which with time reversal keeps every level twofold, so no band's spins are split."]}], "notes_on_the_results": {"notes": ["In so narrow a gap the coupling may have inverted the bands, which this calculation doesn't check.", "Without the coupling, neither edge is a threefold level that lies clear of the other bands, so no split-off energy is given."]}, "run_times": {"this_property": ["Our DFT code, r²SCAN+SOC single point with band energies (8 atoms, 48 k-points, with a search for the band edges over many further k-points): 14 s on 16 vCPUs (AMD EPYC)."]}}